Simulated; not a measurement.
{"material": "amorphous Zr₅₁Ti₃₉Hf₁₀ oxide", "nominal_atomic_percent": {"Hf": 3.33, "O": 66.67, "Ti": 13.0, "Zr": 17.0}, "how_its_cells_were_made": "The learned potential PET-MAD-S 1.6 cooled 6 melts of about 100 atoms (starting temperature 3600 to 4000 K) at 78 to 88 K/ps, with its pressure corrected to DFT's, to 45% of their starting temperature, and then to 300 K in a few ps. VASP, in r²SCAN+rVV10 without spin, then relaxed each glass's atoms and volume at 0 K. Springs kept the hot anions from pairing. So fast a quench leaves more disorder than a real glass has, and the composition may really crystallise or unmix.", "cell": "Number 6 of 6. One cell's values scatter about the glass's.", "atoms_in_the_cell": {"Hf": 3, "O": 66, "Ti": 13, "Zr": 17}, "structure": {"method": "A learned potential's quench, last relaxed in r²SCAN+rVV10 by our DFT code.", "cubic_cell_side_angstrom": 10.501, "positions_angstrom": {"Hf": [[5.22, 8.71, 8.42], [1.26, 6.54, 2.63], [3.6, 9.59, 2.42]], "O": [[2.3, 0.06, 8.73], [8.52, 5.62, 6.6], [0.63, 3.18, 4.57], [1.71, 8.24, 6.21], [10.36, 10.25, 9.27], [6.26, 3.09, 3.81], [0.42, 7.62, 9.69], [3.38, 5.65, 6.93], [0.73, 5.41, 6.19], [3.16, 2.27, 9.84], [3.18, 8.05, 9.13], [2.0, 0.76, 6.1], [2.48, 7.99, 1.81], [6.95, 2.46, 6.68], [3.67, 9.12, 4.45], [7.71, 1.56, 1.48], [2.27, 6.33, 4.44], [7.95, 0.37, 8.96], [8.49, 9.78, 2.51], [0.21, 10.16, 1.2], [4.06, 9.09, 6.79], [0.87, 2.2, 8.51], [1.86, 10.37, 3.29], [3.83, 5.08, 9.68], [4.12, 5.45, 1.76], [6.02, 2.32, 10.16], [4.95, 1.1, 4.43], [6.46, 9.88, 6.92], [2.99, 0.21, 0.86], [7.49, 8.04, 8.54], [7.48, 7.04, 1.8], [8.35, 8.05, 5.55], [8.82, 5.35, 10.16], [7.3, 9.03, 0.38], [9.33, 3.9, 2.01], [9.65, 1.87, 10.41], [6.28, 9.51, 4.0], [0.76, 4.81, 8.99], [5.47, 7.08, 7.04], [5.42, 7.2, 9.86], [2.21, 3.35, 6.58], [3.88, 4.04, 4.52], [9.59, 3.12, 6.92], [9.47, 0.57, 6.99], [1.36, 2.64, 1.16], [9.95, 5.87, 3.87], [4.96, 8.15, 1.73], [5.14, 6.57, 4.43], [10.45, 10.13, 4.95], [8.05, 2.95, 8.82], [4.32, 2.73, 1.65], [7.38, 5.56, 3.89], [0.41, 8.17, 3.69], [10.04, 6.59, 1.53], [4.65, 1.12, 6.81], [4.59, 3.28, 7.77], [6.86, 4.63, 1.46], [1.73, 4.47, 2.87], [1.81, 5.78, 0.69], [8.09, 1.25, 4.68], [5.08, 0.04, 9.34], [5.38, 0.19, 1.82], [10.2, 1.4, 3.11], [6.65, 5.14, 8.73], [6.12, 4.71, 6.27], [10.1, 8.15, 7.36]], "Ti": [[0.13, 6.01, 10.26], [2.1, 4.47, 4.86], [1.84, 9.86, 5.08], [10.35, 9.88, 3.01], [7.65, 4.2, 7.34], [8.68, 5.62, 2.55], [9.54, 1.7, 8.47], [6.73, 8.68, 2.11], [5.14, 10.07, 5.48], [0.34, 3.05, 2.67], [4.74, 5.1, 8.06], [0.68, 4.04, 7.4], [4.6, 1.31, 0.48]], "Zr": [[1.3, 0.97, 10.37], [7.87, 3.28, 0.38], [2.9, 1.78, 7.76], [3.66, 6.97, 0.38], [3.69, 7.24, 5.77], [7.35, 6.78, 10.08], [1.36, 8.82, 8.35], [2.99, 3.91, 0.75], [9.89, 1.61, 5.26], [8.47, 9.31, 7.29], [8.78, 10.49, 0.46], [5.51, 4.86, 3.1], [10.33, 7.16, 5.54], [6.76, 1.12, 3.26], [5.21, 2.83, 5.63], [6.91, 6.57, 5.62], [6.3, 1.43, 8.35]]}}, "density": {"method": "The volume that VASP's r²SCAN+rVV10 gave after the learned potential's quench.", "known_error": "It was 4% from the measured density (root mean square) in 45 oxide glasses and dense films.", "g_per_cm3": 5.4}, "thermal_conductivity": {"method": "Calculated by the harmonic theory of Allen and Feldman, in r²SCAN+rVV10 without spin, by our plane-wave PAW DFT code. That relaxed the cell's atoms again at its volume, to 0.003 eV/Å, and found its force constants by perturbation theory, at 500 eV and Γ. They were interpolated to 4×4×4 wavevectors, with the long-ranged forces of the Born charges. A mode's diffusivity sums its couplings to the others by the heat flux, and we gave that sum's delta function a Gaussian's standard deviation of 1.2 meV, which is four spacings of the lower half of the modes. The modes have Bose–Einstein statistics, and the structure is frozen at every temperature. Anharmonicity, the long free paths of sound waves, any electrons' heat and a film's interfaces are left out.", "known_error": "It usually reads low, and it failed its check on films. For about 55 bulk oxide glasses at room temperature, it gave a median 0.8 of the measured value, and 0.65 to 1.1 for eight in ten. About a quarter of those were measured as diffusivities, which we multiplied by our own heat capacities. For 19 oxide and nitride films the median was 0.8 too, but that range was 0.5 to 1.6, and it predicted the changes between one laboratory's films no better than assuming none. In–Zn and In–Ga–Zn oxides read 0.45 to 0.75, and no oxide of Hf or Zr could be checked. Other temperatures are nearly unchecked, and the cold values can be much lower still, as Si₃N₄'s was at 100 K.", "at_300_k_w_per_m_k": 1.06, "along_x_y_and_z_at_300_k_w_per_m_k": [1.05, 1.02, 1.1], "by_temperature_w_per_m_k": {"100 K": 0.477, "150 K": 0.698, "200 K": 0.859, "250 K": 0.974, "300 K": 1.06, "400 K": 1.16, "500 K": 1.21, "600 K": 1.25}}, "dielectric_response": {"method": "Perturbation theory in r²SCAN+rVV10 by our DFT code, on a shifted 2×2×2 mesh, with the ions' part from the harmonic modes at Γ. One soft mode can dominate that part in a cell.", "known_error": "These weren't themselves checked against measurements. In 356 oxide cells both constants were a median 2% above those of a method in VASP, whose static constant erred by about 25% against measured oxides. That one was 1.6 to 1.8 times too high for five of nine films with much La or Zr, and only 0.4 to 0.6 of the four highest measured constants, those of Nb₂O₅, SrTa₂O₆, LaLuO₃ and a bismuth borate.", "electronic_dielectric_constant": 5.14, "static_dielectric_constant": 26.8, "mean_born_charges_e": {"Hf": 5.27, "O": -2.6, "Ti": 4.96, "Zr": 5.37}}, "run_times": ["r²SCAN+rVV10 relaxation, perturbation theory with a field and Allen–Feldman sums in our DFT code (99 atoms): 659 s on 16 vCPUs (AMD EPYC)."]}